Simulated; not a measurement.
{"formula": "SrLa2S2F4", "space_group": "I4/mmm", "property": "point defect", "of": {"defect": "La on Sr's site"}, "method": {"name": "r²SCAN supercell at one k-point, searched from several starting structures in PBEsol, corrected for its size, and set against HSE06's band edges", "program": "VASP 6.6.1, with our DFT code for the band edges and the permittivity, and pydefect 0.10.1 for the correction"}, "notes": ["Charges from +1 to −1 were calculated, in a supercell of 81 atoms whose images lie 12.2 Å apart. There, at one mean-value k-point, away from Γ, VASP relaxed ten defect structures with PBEsol, and then, with r²SCAN, the best at each charge that the defect held. A relaxation stops, often at its first step in the second functional, once it is predicted to gain under 4 meV more in the first or 8 meV in the second, and that gain is counted. One that runs out of steps may have up to 50 meV left. The size correction (after Kumagai and Oba) uses a static permittivity of 11.3 to 14.9 by axis.", "Only the nearest neighbours are listed, so longer bonds may be left out.", "The remaining notes are on the crystal's structure and ground state.", "The gap in r²SCAN is typically 20 to 30% too narrow, by our tests."], "caution": "Some of these results are doubtful; see the notes after them.", "values": {"stable_charges": null, "transition_levels": null, "formation_energy_with_fermi_level_at_valence_band_top_eV": null, "formation_energy_with_fermi_level_in_mid_gap_eV": null}, "structure": {"cell": {"a": 4.062, "c": 19.747}, "sites": [["Sr", "2a", 0, 0, 0], ["La", "4e", 0, 0, 0.345], ["S", "4e", 0, 0, 0.1966], ["F", "8g", 0, 0.5, 0.0726]], "relaxed_in": "r²SCAN", "starting_structure": "a calculated one, made by putting other elements into a structure from the Materials Project or the Crystallography Open Database and relaxing it with the learned potential PET-OMat"}, "ground_state": {"method": "r²SCAN", "program": "our DFT code", "energy_above_hull_meV_per_atom": 1, "magnetic_order": "none"}, "notes_on_the_results": {"notes": ["The band edges are HSE06's, by our DFT code, 2.7 eV apart. Aligned by the mean electrostatic potential, HSE06's valence-band top lies 0.33 eV below r²SCAN's, and its conduction-band bottom 0.18 eV above r²SCAN's, whose gap is 2.24 eV with the supercell's settings. Unless it is said below, a deep level stays put while those edges move, so its depth changes by that edge's shift.", "The defect's levels aren't settled, since at a charge of −1 a run didn't finish or didn't settle.", "The study goes on without counting those runs of the defect, so none of the numbers below is settled. That leaves no calculated state at a charge of −1, though one there may be stable. It may lie far lower, so any formation energy below may be far too high, and any charge beyond those that were calculated is a guess. As the Fermi level rises through the gap, the defect's charge goes from +1 to 0. (+1/0) lies 2.63 eV above the valence-band top and 0.11 eV below the conduction-band bottom: its electron traps itself on a single La (one with 8 F and 2 S neighbours). That comes from the closed shell's own orbital, counted from the band edge, which avoids the self-interaction that spreads such a carrier. This level moves with that edge, so HSE06's shift is no part of its depth.", "At a charge of +1, it has 8 F at 2.43 Å, where Sr had 8 F at 2.49 Å. At a charge of 0 the defect has the trapped electron. 99% of its orbital is on one La. The La's 8 bonds to F, of 2.43 Å, lengthen by between 0.11 and 0.15 Å, and its 2 bonds to S, of 3.84 Å, lengthen by between 0.02 and 0.07 Å.", "Formation energy, not settled: −1.18 eV with the Fermi level in mid-gap (−2.55 eV at the valence-band top and 0.08 eV at the conduction-band bottom), under the conditions of growth that favour the defect most, with chemical potentials, counted from the elements at 0 K, of −1.52 eV for La and −1.71 eV for Sr, in equilibrium with solid SrF₂ from the Materials Project, solid LaSF from the Materials Project, solid LaS from the Materials Project and solid La₂SF₄ from OQMD. Under the conditions that favour it least, it costs 1.74 eV more. Where the energy is below zero, the defect would form until it had moved the Fermi level.", "At a charge of −1 at least one starting structure didn't settle, or rearranged the whole cell, and is left out. Where La has a partly filled d or f shell, its levels are less sure, since r²SCAN misplaces such a shell. Much of the conduction-band bottom lies on La, whose 4f levels r²SCAN misplaces, so the defect's levels are less sure than usual. At a charge of −1 the extra electrons spread widely from each of the search's usual starting structures that settled in PBEsol, whose conduction band lies too low. So four distorted starting structures were relaxed again at a k-point where that band lies 0.61 eV higher. None gave a settled structure with those electrons localised in the gap. A DX centre isn't ruled out.", "These further numbers aren't settled. The distortion that traps the electron costs 1.24 eV, so that its light would peak at 1.39 eV."], "on_the_method": {"known_error": "This sort of defect wasn't checked systematically, but donors' levels deeper than 0.1 eV were 0.4 eV from measured ones on average, and anion vacancies' 0.6 eV; formation energies were 0.5 eV off for Schottky and Frenkel pairs, nearly all in halides, and a like calculation of neutral oxygen vacancies was 0.8 eV off."}}, "run_times": {"this_property": ["Our DFT code, r²SCAN single point (9 atoms, 64 k-points): 6 s on 4 vCPUs (Intel Xeon).", "Our DFT code, HSE06 single point with band energies (9 atoms, 64 k-points, bands at 1 k-point): 9.2 min on 16 vCPUs (Intel Xeon).", "Our DFT code, r²SCAN single point with band energies (9 atoms, 147 k-points, bands at 4 k-points): 8 s on 4 vCPUs (Intel Xeon).", "Our DFT code, r²SCAN DFPT Γ-point phonons, permittivity and Born charges with their ground state (9 atoms, 100 k-points, further k-points of its own for the field's response): 20 s on 16 vCPUs (AMD EPYC).", "pydefect, finite-size charge corrections, 11 runs: 2 to 3 s each on 4 vCPUs, summing to 24 s.", "Its runs, timed or not, include those on the perfect crystal, and any on an element, but not those behind its hull of competing phases."]}}